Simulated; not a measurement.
{"formula": "In0.375Ga0.625Se", "space_group": "R3m", "property": "random alloy", "of": {"alloy": "In1-xGaxSe", "x": 0.625}, "method": {"name": "r²SCAN+rVV10 on a special quasirandom cell of 96 atoms, at 0 K and without the entropy of mixing; the gap is HSE06's without spin–orbit coupling, self-consistent on one k-point, plus what a dense mesh adds in the end members, and with degenerate band edges averaged", "program": "The DFT code, and icet 4.0 for the arrangement", "known_error": "In our tests on 150 semiconductors to which it gave 1 to 4 eV, HSE06 missed the measured gap by 0.3 eV on average, and was up to about 1 eV too narrow in ionic ones; in 15 alloys, mostly of tetrahedral semiconductors, its bowing was 0.2 eV off on average."}, "notes": ["The gap with spin–orbit coupling is HSE06's, less the 0.02 eV that the coupling takes from the end members' gaps in r²SCAN+rVV10, in proportion.", "The distances are means over each shared site's 4 nearest atoms.", "In is spread evenly over 2 kinds of site, though real atoms may prefer one.", "The formation energy is relative to α-Ga, fcc In and trigonal Se.", "Our list of phases has no other structure of this formula, so none was compared.", "Coordinates of k are in the reciprocal axes of the conventional cell."], "structure": {"cell": {"a": 3.852, "c": 24.615}, "sites": [[{"In": 0.375, "Ga": 0.625}, "3a", 0, 0, 0], [{"In": 0.375, "Ga": 0.625}, "3a", 0, 0, 0.1043], ["Se", "3a", 0, 0, 0.2847], ["Se", "3a", 0, 0, 0.4863]], "relaxed_in": "r²SCAN+rVV10", "starting_structure": "one between the relaxed InSe and GaSe, both begun in the structure of InSe, which is a calculated one from the Materials Project"}, "values": {"band_gap_eV": 1.52, "band_gap_with_spin_orbit_eV": 1.5, "gap_type": "direct", "valence_top_at": "zone-boundary point k = (0, 0, 1.5)", "conduction_bottom_at": "zone-boundary point k = (0, 0, 1.5)", "gaps_to_the_conduction_edge_at_other_points_eV": {"zone-boundary point k = (0.5, 0, 0.5)": 1.87, "zone-boundary point k = (0, 0.5, 1)": 1.91}, "bowing_at_this_x_eV": 0.26, "end_members_gaps_in_this_structure_eV": {"InSe": 1.15, "GaSe": 1.85}, "mixing_energy_meV_per_atom": 12.6, "interaction_parameter_eV_per_shared_site": 0.107, "formation_energy_eV_per_atom": -0.656, "density_g_per_cm3": 5.22, "volume_Å3_per_atom": 26.36, "volume_above_vegards_law_percent": 0.2, "mean_nearest_neighbour_distances_Å": {"In–In": 2.74, "In–Ga": 2.61, "In–Se": 2.64, "Ga–Ga": 2.46, "Ga–Se": 2.47}}, "ground_state": {"method": "r²SCAN+rVV10", "program": "dft", "energy_above_hull_meV_per_atom": 13}, "notes_on_the_results": {"notes": ["The structure is the supercell's average, in InSe's symmetry, and the atoms lie up to 0.23 Å from its sites. A learned potential took the relaxation's first steps, and DFT finished it."]}, "run_times": {"this_property": ["r²SCAN+rVV10 single point, 5 runs (4 atoms): from 8 s (192 k-points) to 13 s (100 k-points, spin-polarised) on 4 vCPUs (AMD EPYC), summing to 52 s.", "r²SCAN+rVV10 relaxation, 6 runs (4 atoms): from 12 s (64 k-points, 4 steps) to 43 s (392 k-points, 5 steps) on 4 vCPUs (AMD EPYC), summing to 2.4 min.", "r²SCAN+rVV10 relaxation (96 atoms, 2×2×2 k-mesh, 7 steps): 23 min on 16 vCPUs (AMD EPYC).", "r²SCAN+rVV10 single point with band energies, 7 runs (4 atoms): from 4 s (100 k-points, bands at 12 k-points) to 13 s (242 k-points, bands at 150 k-points) on 4 vCPUs (AMD EPYC), summing to 48 s.", "r²SCAN+rVV10 single point with band energies (96 atoms, 1 k-point, bands at 5 k-points): 7.3 min on 16 vCPUs (Intel Xeon).", "The learned potential PET-MAD, first guess at the structure, which DFT may not use (4 atoms): 14 s on 4 vCPUs (Intel Xeon).", "The learned potential PET-MAD, relaxations of the shaken end members, with the choice of their supercell (96 atoms): 62 s on 4 vCPUs (Intel Xeon).", "HSE06 single point with band energies, 4 runs (4 atoms, bands at 3 k-points): from 18 s (24 k-points) to 71 s (196 k-points) on 16 vCPUs (AMD EPYC), summing to 2.9 min.", "icet and the learned potential PET-MAD, search for a special quasirandom structure, and its relaxation to start DFT from (96 atoms): 45 s on 4 vCPUs (Intel Xeon).", "r²SCAN+rVV10+SOC single point with band energies, 2 runs (4 atoms, 24 k-points, bands at 3 k-points): 14 to 17 s each on 4 vCPUs (AMD EPYC).", "HSE06 single point with unfolded bands (96 atoms, 1 k-point, bands at 3 k-points): 25 min on 32 vCPUs (AMD EPYC).", "Together these used 23 vCPU-hours.", "Its runs, timed or not, include those on its pure end members."]}}